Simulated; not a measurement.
{"formula": "YPtCuIn", "space_group": "F-43m", "property": "optical response and colour of a metal", "method": {"name": "r²SCAN", "program": "dft", "known_error": "In our tests on 21 metals, its reflectance near 633 nm missed the measured one by 4 percentage points in the median, but by 19 to 28 in copper, TiN and AuAl₂, and in an earlier test by 38 in VN."}, "notes": ["The spectrum is that of independent particles, without local fields or spin–orbit coupling. The free electrons' damping isn't calculated, but taken as 0.1 eV. The transitions between bands are smeared by 0.1 eV, and their lifetimes, which would smooth peaks and dips, are left out.", "A reflectance is a flat surface's at normal incidence, and the colour is that of its mirror reflection in daylight. They and ε are means over polarisations. The film is free-standing and has that mean ε, and the sunlight is AM1.5G. The sphere is far smaller than the wavelength, and a value for a range is a mean over photon energy. The dip is the lowest clear local minimum from 390 to 750 nm, and its place is only rough.", "r²SCAN puts the filled d bands of Cu too high, so any transitions from them begin too low, in a true metal by some tenths of an eV.", "The lowest plasmon is taken as the first energy at which ε₁ rises through zero with an ε₂ under 2, or under 5 if that zero is sharp. The strongest peak of energy loss can lie far higher. Over 8 eV ε₁ often grazes zero, so the plasmon can be many eV wide, and another zero could have counted. Its energy hasn't been tested against measurement."], "values": {"unscreened_plasma_energy_of_free_electrons_eV": 5.53, "lowest_plasmon_eV": 12.46, "interband_onset_eV": null, "reflectance_percent": {"450 nm": 27, "550 nm": 58, "633 nm": 67, "650 nm": 70}, "permittivity_at_633_nm": {"ε1": -9.1, "ε2": 8.7}, "dip_in_reflectance": {"wavelength_nm": 440, "reflectance_percent": 26}, "interband_ε2": {"0.5 eV": 49, "0.75 eV": 33, "1 eV": 47, "1.25 eV": 29, "1.5 eV": 18, "2 eV": 8.2, "3 eV": 7.6, "5 eV": 7.4}, "plasmonic_quality_−ε1/ε2_at_633_nm": 1.0, "colour_CIELAB": {"L*": 80, "a*": -2, "b*": 30, "C*": 30}, "sunlight_absorbed_by_an_opaque_piece_percent": 35, "daylight_through_a_10_nm_film_percent": 47, "absorption_of_a_small_sphere_in_water_um2_per_um3": {"400 to 700 nm": 28, "700 to 1350 nm": 3.9}, "mean_interband_ε2_from_800_to_2500_nm": 34}, "structure": {"cell": {"a": 6.698}, "sites": [["Y", "4a", 0, 0, 0], ["Pt", "4c", 0.25, 0.25, 0.25], ["Cu", "4d", 0.75, 0.75, 0.75], ["In", "4b", 0.5, 0.5, 0.5]], "relaxed_in": "r²SCAN", "starting_structure": "a calculated one from the Open Quantum Materials Database"}, "ground_state": {"method": "r²SCAN", "program": "dft", "energy_above_hull_meV_per_atom": 154, "magnetic_order": "none"}, "notes_on_the_results": {"notes": ["The mean ε₁ first rises through zero at 2.67 eV, but with an ε₂ of 5.1 that is too damped to count as a plasmon. The lowest zero that is sharp, or has little loss, is the plasmon at 12.46 eV.", "Up to 8 eV, the mean ε₂ of the transitions between bands has local peaks of 49 at 1.0 eV, 11 at 4.4 eV and 9.5 at 6.1 eV. It is already over 1 at 0.3 eV, the lowest energy that is looked at, so no onset is given. A clear window, in which it stays under 1 just above the plasmon, is looked for only where the plasmon lies under 5 eV.", "Between 0.5 and 5 eV, a small sphere of it in water absorbs with its most prominent peak at 2.49 eV, where its cross-section for each volume is 47 μm² per μm³ and ε is −2.4 + 5.5i. By 5 eV that cross-section has risen further, to 60. The sphere's plasmon needs ε₁ near −3.5 and a small ε₂."]}, "run_times": {"this_property": ["r²SCAN single point with independent-particle optics (4 atoms, 9×9×9 k-mesh, 65 bands, k·p interpolation between the k-points): 26 s on 4 vCPUs (Intel Xeon)."]}}